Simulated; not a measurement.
{"formula": "K4MnCl6", "space_group": "Im-3m", "property": "refractive index and optical absorption", "method": {"name": "r²SCAN+U+rVV10 by independent particles, moved to HSE06's gap, without excitons, local fields, phonons or spin–orbit coupling", "program": "dft", "known_error": "We have no test on magnets, and in our tests on 54 other crystals with direct gaps over 1.2 eV, it missed the refractive index measured below the gap by 3% on average."}, "notes": ["In a magnet one shift for all transitions is crude, and those within an ion's own shell, which colour many such crystals, are missing.", "The onsets share the error of HSE06's gap. We have no test on such salts of divalent manganese, and in our tests on ten ionic halides without moments, to which it gave 4 to 6 eV, HSE06 was 1.1 to 2.6 eV narrower than the measured band gap.", "The remaining notes are on the crystal's structure and ground state.", "A real form can lie above another if it is made at high pressure or temperature. DFT can also misrank two forms, as r²SCAN puts rutile above anatase, and hcp Co above bcc.", "In our tests on five chlorides and bromides, the gap in r²SCAN with a U was up to 1.5 eV too narrow.", "r²SCAN+U+rVV10 can choose the wrong magnetic order, or give one to a crystal that really has none."], "caution": "The crystal's structure or ground state is in some doubt; see the notes after the results.", "values": {"refractive_index_at_long_wavelengths": 1.57, "electronic_permittivity": 2.46, "refractive_index_at_589_nm": 1.59, "abbe_number": 45, "onset_of_direct_absorption_at_1_per_μm_eV": 6.07, "onset_above_band_gap_eV": 1.17, "onset_of_direct_absorption_at_10_per_μm_eV": 6.74, "direct_absorption_at_589_nm_per_μm": 0, "efficiency_of_an_ideal_solar_cell_0.5_μm_thick_by_direct_absorption_percent": 0.0}, "measured": ["Measured on K4MnCl6 (R-3c): refractive index 1.59 (at 589 nm).", "Measured on K4MnCl6 (chlormanganokalite, R-3c): refractive index 1.59 (at 589 nm, mean index, very low birefringence)."], "structure": {"cell": {"a": 8.789}, "sites": [["K", "8c", 0.25, 0.25, 0.25], ["Mn", "2a", 0, 0, 0], ["Cl", "12e", 0.2915, 0, 0]], "relaxed_in": "r²SCAN+U+rVV10 (U = 1.7 eV on Mn)", "starting_structure": "a calculated one from the Materials Project"}, "ground_state": {"method": "r²SCAN+U+rVV10", "program": "dft", "energy_above_hull_meV_per_atom": 65, "magnetic_order": "antiferromagnetic"}, "notes_on_the_results": {"notes": ["Every transition is moved up by 0.78 eV, which makes the least direct gap 5.07 eV, as in HSE06. The band gap in HSE06 is 4.90 eV, and without phonons nothing is absorbed between the two.", "The transition across r²SCAN+U+rVV10's least direct gap is forbidden or nearly so: its Kane energy 2|p|²/m is under 0.01 eV. The first transition at that point whose mean Kane energy is 1 eV or more lies 1.21 eV higher.", "Direct absorption that is under 1 per μm, but can still matter in a thick piece, begins at the least direct gap of 5.07 eV.", "Some polarisation reaches 1 per μm at 5.46 eV, and each has done so by 6.07 eV. But they don't all reach it at once until 6.25 eV.", "Up to 12 eV, the mean ε₂, smoothed, has peaks of 2.3 at 7.4 eV, 3.0 at 9.1 eV, 3.2 at 10.1 eV and 3.2 at 11.7 eV.", "The remaining notes are on the crystal's structure and ground state.", "The crystal lies 65 meV per atom above another structure of this formula, one built by analogy with a form of K₄MnBr₆, in space group R-3c.", "The spins lie 7.6 Å or more apart and hardly couple, so they would be paramagnetic at all but the lowest temperatures."]}, "run_times": {"this_property": ["HSE06 single point with band energies (22 atoms, 16 k-points, bands at 5 k-points, spin-polarised): 59 s on 32 vCPUs (AMD EPYC).", "r²SCAN+U+rVV10 single point with independent-particle optics, 2 runs (22 atoms, 108 k-points, spin-polarised): 43 s (1 k-point for the optics, 67 empty bands) and 28 min (128 empty bands) on 16 vCPUs (AMD EPYC).", "Together these used 8.1 vCPU-hours."]}}